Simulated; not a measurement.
{"formula": "BiGaSe", "space_group": "P3m1", "property": "relaxed structure and formation energy", "method": {"name": "r²SCAN+rVV10", "program": "dft", "known_error": "On layered crystals in our tests, it missed measured formation enthalpies by 0.08 eV per atom and volumes by 1.9% on average. Its competing phases and elements may have used any of our builds. Put on one zero, their energies agreed within 0.13 meV per atom in nine of ten, but about one magnetic run in fifty ended in another state."}, "notes": ["A learned potential took the relaxation's first steps, and DFT finished it. No distortion of lower symmetry was looked for, except any that an order of spins or orbitals brings, so the crystal may be unstable against one.", "The values with spin–orbit coupling rest on a further run, with no atom moved. All the others leave it out.", "The hull is built from a list of measured and predicted phases of these elements, in the same method. Most of those were relaxed by a learned potential and then loosely by DFT, which in a few left the potential's cell as it was.", "Without spin–orbit coupling, which lowers free atoms of Tl, Pb, Bi and Po, the cohesive energy is too high.", "The states at the Fermi level are averaged over about 0.1 eV.", "The formation energy is relative to rhombohedral Bi, α-Ga and trigonal Se.", "Our list of phases has no other structure of this formula, so none was compared."], "values": {"formation_energy_eV_per_atom": -0.375, "energy_above_hull_meV_per_atom": 76, "cohesive_energy_eV_per_atom": 3.14, "band_gap_eV": 0.0, "states_at_fermi_level_per_eV_per_atom": 0.16, "unenhanced_sommerfeld_coefficient_mJ_per_K2_per_mol_of_atoms": 0.38, "density_g_per_cm3": 7.09, "volume_Å3_per_atom": 27.93, "magnetic_order": "none", "formation_energy_with_spin_orbit_eV_per_atom": -0.369, "band_gap_with_spin_orbit_eV": 0.0, "states_at_fermi_level_with_spin_orbit_per_eV_per_atom": 0.18, "dimensions_of_bonding": 2, "is_polar": true, "nearest_neighbours_Å": {"Ga–Se": 2.43, "Bi–Ga": 2.71}, "neighbours": {"Bi": "1 Ga at 2.71 Å", "Ga": "3 Se at 2.43 Å and 1 Bi at 2.71 Å [GaSe₃Bi tetrahedron, angles 96 to 121°]", "Se": "3 Ga at 2.43 Å [SeGa₃ trigonal pyramid]"}, "shortest_distances_of_other_pairs_Å": {"Bi–Bi": 3.62, "Ga–Ga": 3.62}, "lowest_mixture_of_other_formulas": [{"formula": "GaSe", "space_group": "R3m", "share_of_atoms": 0.667, "formation_energy_eV_per_atom": -0.676, "structure_is_from": "the Materials Project"}, {"formula": "Bi", "share_of_atoms": 0.333}], "energy_above_that_mixture_meV_per_atom": 76}, "structure": {"cell": {"a": 3.616, "c": 7.4}, "sites": [["Bi", "1a", 0, 0, 0], ["Ga", "1a", 0, 0, 0.3661], ["Se", "1b", "1/3", "2/3", 0.5341]], "relaxed_in": "r²SCAN+rVV10", "before_relaxation": {"source": "a calculated one from the Alexandria database", "space_group": "Cm", "cell": {"a": 6.346, "b": 3.665, "c": 7.885, "beta": 96.38}, "sites": [["Bi", "2a", 0, 0, 0], ["Ga", "2a", 0.0491, 0, 0.3507], ["Se", "2a", 0.4046, 0, 0.5115]]}}, "notes_on_the_results": {"notes": ["The crystal's relaxation began in space group Cm with 3 atoms in the primitive cell, and ended within 0.03 Å of the higher symmetry of space group P3m1.", "Through its 3 Se, Ga shares corners with 6 Ga (Ga–Se–Ga 96°). That count leaves out Bi.", "The strongest bonds, judged by their lengths, form layers, and the shortest contact between those is Bi–Se at 4.03 Å.", "No moments survive from a start with parallel spins."]}, "run_times": {"relaxation_and_ground_state": ["The learned potential PET-MAD, first guess at the structure, which DFT may not use (3 atoms): 13 s on 4 vCPUs (AMD EPYC).", "r²SCAN+rVV10 single point, 3 runs (3 atoms): from 12 s (360 k-points, light settings) to 17 s (360 k-points, spin-polarised, light settings) on 4 vCPUs (AMD EPYC), summing to 44 s.", "r²SCAN+rVV10 relaxation, 3 runs (3 atoms): from 10 s (432 k-points, 6 steps) to 31 s (2,592 k-points, 5 steps) on 16 vCPUs (AMD EPYC), summing to 59 s.", "r²SCAN+rVV10 single point with band energies (3 atoms, 576 k-points, bands at 704 k-points): 10 s on 16 vCPUs (AMD EPYC).", "r²SCAN+rVV10 single point with density of states (3 atoms, 1,734 k-points): 16 s on 16 vCPUs (AMD EPYC).", "r²SCAN+rVV10+SOC single point with density of states (3 atoms, 1,734 k-points): 47 s on 16 vCPUs (AMD EPYC).", "Together these used 39 vCPU-minutes."]}}